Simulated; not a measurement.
{"formula": "Ti5Rh6Sn", "space_group": "Immm", "property": "orbital make-up of the electronic states", "method": {"name": "r²SCAN, with Löwdin's projections of the states", "program": "our DFT code", "known_error": "In our tests on 61 crystals, our DFT code and VASP agreed within 0.05 eV on a centre and 1 point on a share nine times in ten, but another choice of orbitals often changes a share by 10 to 60% of itself, and typically moves a centre by 0.1 eV, or by 0.3 for an early metal's d and 0.7 for a metal's p."}, "notes": ["Our DFT code projects the states on free atoms' orbitals, made orthogonal by Löwdin's method, and our own script averages over energy, so counts and shares are approximate.", "A shell's centre is the mean energy of the middle 80% of its filled states, over all its element's atoms, and its marks are the means around their 10% and 90% points. Its count includes its share of the bonds, so a formally empty shell has one too.", "Energies are from the Fermi level, and states are counted down to −12 eV, or −17 for Ti 3d, Sn 5s and Sn 5p. A shell may have gaps between its marks, so its centre is a mean and needn't be a level. Weight in a distant band can pull a mark far out, and the centre too.", "Densities of states are of both spins, and are converged to about 5%, except beside narrow peaks and in dips. Those at the Fermi level are averaged over about 0.1 eV, so beside a steep edge they take in its tail.", "The rest of the states lies in shells that aren't named, such as most elements' outer s, or in no orbital, as between the atoms. Most metals' empty p shells aren't projected on, so their neighbours' counts and shares take in part of that weight.", "These states are calculated without spin–orbit coupling, which would split Sn 5p.", "The remaining notes are on the crystal's structure and ground state.", "r²SCAN can give a metal moments that are too large, or that the real one lacks, and can choose the wrong order."], "values": {"filled_shells": {"Ti 3d": {"electrons_per_atom": 2.7, "centre_eV": -2.34, "lower_mark_eV": -4.6, "upper_mark_eV": -0.3}, "Rh 4d": {"electrons_per_atom": 8.3, "centre_eV": -3.17, "lower_mark_eV": -4.7, "upper_mark_eV": -1.6}, "Sn 5s": {"electrons_per_atom": 1.3, "centre_eV": -8.76, "lower_mark_eV": -9.9, "upper_mark_eV": -2.4}, "Sn 5p": {"electrons_per_atom": 2.9, "centre_eV": -4.21, "lower_mark_eV": -6.1, "upper_mark_eV": -0.8}}, "states_at_the_fermi_level_per_eV_per_atom": 0.5, "mean_states_per_eV_per_atom_in_ranges_from_the_fermi_level": {"−1.5 to 0 eV": 0.62, "−0.3 to 0 eV": 0.63, "0 to 0.3 eV": 0.48, "0 to 1.5 eV": 1.1}, "shares_at_the_fermi_level_percent": {"Ti 3d": 62, "Rh 4d": 25, "Sn 5p": 3, "Sn 5s": 1, "the rest": 9}, "states_at_the_fermi_level_per_eV_per_atom_of_its_element": {"Ti 3d": 0.75, "Rh 4d": 0.26, "Sn 5s": 0.047, "Sn 5p": 0.18}}, "structure": {"cell": {"a": 4.186, "b": 6.981, "c": 12.359}, "sites": [["Ti", "2a", 0, 0, 0], ["Ti", "4i", 0, 0, 0.3222], ["Ti", "4j", 0.5, 0, 0.1519], ["Rh", "4h", 0, 0.238, 0.5], ["Rh", "8l", 0, 0.2577, 0.1706], ["Sn", "2d", 0.5, 0, 0.5]], "relaxed_in": "r²SCAN", "starting_structure": "a calculated one from the Alexandria database"}, "ground_state": {"method": "r²SCAN", "program": "our DFT code", "energy_above_hull_meV_per_atom": 32, "magnetic_order": "antiferromagnetic"}, "notes_on_the_results": {"notes": ["Within 1.5 eV of the Fermi level the density of states, per eV and atom and averaged over about 0.1 eV, is highest (1.44) at +0.65 eV. Within 1.5 eV of the Fermi level it is lowest (0.47) at +0.20 eV."]}, "run_times": {"this_property": ["Our DFT code, r²SCAN single point with density of states (24 atoms, 135 k-points, 960-point k-mesh for the density of states, spin-polarised): 3.6 min on 16 vCPUs (AMD EPYC)."]}}